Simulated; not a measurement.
{"property": "formation energy and charge levels of a defect in a 2D semiconductor or insulator", "host": "monolayer MoTe₂ (2H)", "formula": "MoTe2", "defect": "Co on a site of Te", "symbol": "Co_Te", "series": ["Atoms on a site of Te, in monolayer MoTe₂, with what is put in changing", "Monolayers with Co on the site of an anion, with the host changing"], "method": "Plane-wave PAW DFT in our DFT code, on a free-standing monolayer that repeats only in its plane, with no symmetry and no vibrations. r²SCAN+rVV10 made 111 rough relaxations in a cell of 36 sites at one k-point, from different sites, remade bonds, random moves and net spins, and from the lowest neutral shapes among 120 relaxations in the learned potential PET-MAD and in another. r²SCAN+rVV10 relaxed the lowest few at each charge in the main cell of 108 sites at Γ, and HSE06, which has no dispersion here, relaxed the lowest few of those, and each charge's shape at the next. r²SCAN+rVV10 also tried HSE06's lowest. rev-vdW-DF2 relaxed only r²SCAN+rVV10's lowest, or failing that HSE06's. Each of these three functionals has its own lattice, which is held. Forces were brought under 0.025 eV/Å. The charges from −2 to +2 were tried. The screened hybrid is a single point on HSE06's structure. It is r²SCAN with a share of exact exchange that follows the sheet's calculated screening, from 5% at short range to 100% at long range. Spin–orbit coupling is only in the values that name it, which are single points with any moment along the normal. Each listed charge's lowest state in the main cell was tested by our DFT code's search for lower electronic states. A charged cell is corrected to a lone defect by our own form of the dielectric-slab correction (after Komsa and others, Phys. Rev. X 4, 031044), with r²SCAN+rVV10's static polarisabilities and the far atoms' potentials. The large cell has 243 sites.", "lab_check_and_known_error": "This kind missed its lab check for levels, sites and ionisation energies, and passed it for the type of doping. The levels were measured by tunnelling in Mo and W dichalcogenides on substrates, while these sheets are free, and are themselves uncertain by 0.1 to 0.35 eV. With spin–orbit shifts added, HSE06's one-electron levels missed 21 measured depths by 0.30 eV on average (14% of the gap, against a mark of 10%), mostly by being shallower, and ordered 87% of clearly different pairs rightly. Its charge transition levels missed 12 by 0.29 eV (15%), the screened hybrid's by 0.27 (14%), and both ordered only 55% rightly. HSE06 had the measured type of doping in 24 of 26 cases, and the site, shape or spin in 10 of 14, some of them measured on thicker crystals, and two hosts' ionisation energies missed by 3% on average. Before doubtful measurements were set aside those were 25 of 29, 10 of 15 and, for three hosts, 6%. No formation energy was checked against a measurement. In r²SCAN+rVV10, and mostly in Mo and W dichalcogenides, a cell about twice as large moved formation energies and levels by 0.02 eV on average (under 1% of the mean energy or gap), though a shallow carrier's can move by 0.2. In that functional VASP repeated 49 formation energies to 0.02 eV on average (0.7% of their mean size), and 99 levels to under 0.01 eV (0.3% of the gap). In 59 cases from across this kind, a search with three times the starts found an HSE06 state that was over 0.1 eV lower (4% of a typical gap) at 10 of 195 charges, by up to 0.85 eV, though at none in a Mo or W dichalcogenide.", "definitions": "A defect counts as named while its guests stay near their sites and no other atom leaves its own by most of a bond. Other defects of the same atoms, such as swaps, weren't searched in full. Charge transition levels are thermodynamic, between the lowest shapes and spins found at each charge, and include the weakly screened energy of charging a sheet in vacuum. Of the band gaps, only the screened hybrid's and G₀W₀'s have that energy too, so a level just beyond another method's edge (a negative depth) can be inside a free sheet's gap. The screened hybrid's depths can be a few tenths of an eV too large, as its gap is mostly wider than G₀W₀'s and lacks spin–orbit coupling. A substrate or a dielectric would narrow the gap, and make donors and acceptors shallower. A carrier spreads over the cell if its mean weight on the outer half of the atoms is over 60% of that on all. A charge that is only such a carrier isn't counted, and a method that doesn't hold a charge has no value for its levels. A defect that is positive at mid-gap acts as a donor, and one that is negative as an acceptor, while a neutral one may still be a deep trap. There two charges are given where a level lies within 0.1 eV, and a neutral defect's spread carrier counts as given up. The screening length is 2π times the in-plane polarisability. One-electron levels are Kohn–Sham eigenvalues above that method's valence band, aligned by the far atoms with no charge correction. They're among the ten bands on either side of the last filled one, less those that spread over the cell. Without spin or spin–orbit coupling each holds two electrons. HSE06's solid reservoirs have r²SCAN+rVV10's cells, which are scaled to its own minimum unless they hold layers, chains or molecules. In a limit that is rich in one of the host's elements, the monolayer sets the other's, and no further compound is considered. A method in which the monolayer is unstable against its elements has no such limits. Heights count from the bent sheet, and nearest atoms are in Å from the defect's middle, with z along the normal. Moments are Hirshfeld's. A small v is a vacancy.", "notes": ["The functionals differ over magnetic metals, and HSE06 suits them least, so formation energies from metallic Co are less sure, though the levels don't rest on that. In HSE06, r²SCAN+rVV10 and rev-vdW-DF2 that metal has 2.0, 1.7 and 1.6 μB, and a cohesion of 3.2, 4.9 and 5.2 eV an atom.", "Co_Te(0) is counted, in r²SCAN+rVV10 and the runs that start from it, with another shape. There: One Co lies 0.60 Å inwards and 0.85 Å sideways from a site of Te, with 4 Mo at 2.33 (×2), 2.92 and 3.34 Å and 3 Te at 2.80 (×2) and 3.15 Å.", "Co_Te(0) has another spin within 0.05 eV in HSE06, so its spin is undecided.", "Co_Te(0) has opposed moments in HSE06, which favours them, so it may be a broken-symmetry stand-in for the true spin state. Its largest moment is 2.2 μB there, and 1.6 in r²SCAN+rVV10.", "Co_Te(-1) is counted, in r²SCAN+rVV10 and the runs that start from it, with a net spin of 2 μB and another shape. There: One Co lies 0.65 Å inwards and 0.63 Å sideways from a site of Te, with 3 Mo at 2.36 (×2) and 2.70 Å and 3 Te at 2.96 (×2) and 3.04 Å.", "At the charge +2, HSE06 didn't hold a further hole at the defect.", "In HSE06 the level to the charge -2 lies well inside the conduction band, and isn't listed."], "host_values": {"lattice_constants_Å": {"HSE06": [3.512], "r²SCAN+rVV10": [3.54], "rev-vdW-DF2": [3.538]}, "bonds_in_HSE06_Å": {"Mo–Te": [2.7]}, "band_gap_eV": {"HSE06": 1.57, "screened hybrid": 1.9, "r²SCAN+rVV10": 1.17, "rev-vdW-DF2": 1.11, "r²SCAN+rVV10 with spin–orbit coupling": 1.04, "G₀W₀ from r²SCAN, on HSE06's structure": 1.67}, "valence_band_from_the_vacuum_eV": {"HSE06": -5.22, "screened hybrid": -5.4, "r²SCAN+rVV10": -5.08, "rev-vdW-DF2": -5.08, "r²SCAN+rVV10 with spin–orbit coupling": -4.95}, "static_screening_length_in_r²SCAN+rVV10_Å": 67.6, "carriers_trapped_by_the_perfect_sheet": {"about": "In the same cells and methods, the sheet with no defect was searched for a pair of holes or of electrons that traps itself, from joined atoms and broken bonds, and in HSE06 for a single carrier, from a few distortions. A positive depth means that they are lower trapped than in the band, and a negative one that the state is metastable. No barrier to trapping was calculated, and none of this was checked against a measurement.", "states": [{"carriers": "an electron", "structure_in_HSE06": "No bond is made or broken. The largest moment is 0.78 μB, on Mo.", "transition": "(0/-1)", "below_the_conduction_band_eV": {"HSE06": -0.06, "screened hybrid": 0.02}}, {"carriers": "two electrons", "structure_in_HSE06": "No bond is made or broken. The largest moment is 0.80 μB, on Mo.", "transition": "(0/-2)", "below_the_conduction_band_eV": {"HSE06": -0.33, "screened hybrid": -0.24}}]}, "formation_energy_eV_per_formula_unit": {"HSE06": -1.0, "r²SCAN+rVV10": -0.66, "rev-vdW-DF2": -0.53}}, "formation_energy_when_neutral_eV": {"caution": "Some of these results are doubtful; see the notes after them.", "from hcp Co and solid Te (P3_121)": {"HSE06": 2.7, "r²SCAN+rVV10": 3.25, "rev-vdW-DF2": 3.07, "r²SCAN+rVV10 in the large cell": 3.25}, "on the two limits": "They are lower bounds, since a guest's own compounds with the host's elements may form first, which can raise them by several eV.", "Mo-rich, with Co from hcp Co": {"HSE06": 2.2, "r²SCAN+rVV10": 2.92, "rev-vdW-DF2": 2.8}, "Te-rich, with Co from hcp Co": {"HSE06": 2.7, "r²SCAN+rVV10": 3.25, "rev-vdW-DF2": 3.07}, "notes_on_the_results": {"caution": ["At the charge 0, r²SCAN+rVV10 has another shape or spin than HSE06, and rev-vdW-DF2 starts from that."]}}, "charge_with_the_Fermi_level_at_mid_gap": {"HSE06": "0", "screened hybrid": "0", "r²SCAN+rVV10": "0", "rev-vdW-DF2": "0"}, "charges_stable_within_the_gap": {"HSE06": [1, 0, -1], "screened hybrid": [1, 0, -1]}, "charge_transition_levels": [{"transition": "(+1/0)", "caution": "Some of these results are doubtful; see the notes after them.", "from_the_vacuum_eV": {"HSE06": -4.89, "screened hybrid": -4.86, "r²SCAN+rVV10": -4.98, "rev-vdW-DF2": -5.13, "r²SCAN+rVV10 with spin–orbit coupling": -4.96, "r²SCAN+rVV10 in the large cell": -4.99}, "above_the_valence_band_eV": {"HSE06": 0.33, "screened hybrid": 0.54, "r²SCAN+rVV10": 0.09, "rev-vdW-DF2": -0.05, "r²SCAN+rVV10 with spin–orbit coupling": -0.01, "r²SCAN+rVV10 in the large cell": 0.08}, "below_the_conduction_band_eV": {"HSE06": 1.24, "screened hybrid": 1.36, "r²SCAN+rVV10": 1.08, "rev-vdW-DF2": 1.16, "r²SCAN+rVV10 with spin–orbit coupling": 1.05, "r²SCAN+rVV10 in the large cell": 1.09}, "notes_on_the_results": {"caution": ["At the charge 0, r²SCAN+rVV10 has another shape or spin than HSE06, and rev-vdW-DF2 starts from that."]}}, {"transition": "(0/-1)", "from_the_vacuum_eV": {"HSE06": -4.14, "screened hybrid": -4.12, "r²SCAN+rVV10": -4.13, "rev-vdW-DF2": -4.08, "r²SCAN+rVV10 with spin–orbit coupling": -4.12, "r²SCAN+rVV10 in the large cell": -4.14}, "above_the_valence_band_eV": {"HSE06": 1.07, "screened hybrid": 1.28, "r²SCAN+rVV10": 0.94, "rev-vdW-DF2": 1.0, "r²SCAN+rVV10 with spin–orbit coupling": 0.83, "r²SCAN+rVV10 in the large cell": 0.93}, "below_the_conduction_band_eV": {"HSE06": 0.5, "screened hybrid": 0.62, "r²SCAN+rVV10": 0.23, "rev-vdW-DF2": 0.11, "r²SCAN+rVV10 with spin–orbit coupling": 0.21, "r²SCAN+rVV10 in the large cell": 0.24}, "notes_on_the_results": {"caution": ["At the charge 0, r²SCAN+rVV10 has another shape or spin than HSE06, and rev-vdW-DF2 starts from that. At the charge -1, r²SCAN+rVV10 has another shape or spin than HSE06, and rev-vdW-DF2 starts from that."]}}], "agreement_of_the_methods": "HSE06, r²SCAN+rVV10 and rev-vdW-DF2 agree on the sign of the formation energy from the elements, and span 0.55 eV, or 17% of the largest. HSE06, screened hybrid, r²SCAN+rVV10 and rev-vdW-DF2 agree on its charge at mid-gap. From the vacuum, the 4 functionals' (+1/0) levels span 0.27 eV, or 17% of HSE06's gap. From the vacuum, the 4 functionals' (0/-1) levels span 0.06 eV, or 4% of HSE06's gap.", "states": [{"charge": 1, "method": "HSE06", "net_spin_μB": 2, "structure": "One Co lies 0.09 Å sideways from a site of Te, with 3 Mo at 2.63 (×2) and 2.69 Å.", "largest_moments_μB": ["Co 2.11", "Mo -0.05", "Mo -0.05"], "Bader_charges_e": ["Co +0.16"], "one_electron_levels_in_the_gap_eV": {"HSE06": ["1.02: up, empty, 63% on Mo, 27% on Te, 10% on Co", "1.05: up, empty, 64% on Mo, 27% on Te, 10% on Co", "1.09 (×2): down, empty, 60% on Mo, 24% on Te, 16% on Co"], "r²SCAN+rVV10 with spin–orbit coupling": ["0.48 (×4): empty", "0.93: empty"]}, "charge_correction_eV": 0.66, "nearest_atoms": ["Co 0.00 0.00 1.67", "Mo -0.08 -1.90 -0.15", "Mo 1.61 1.03 -0.14", "Mo -1.74 1.01 -0.12", "Te 1.62 -2.89 1.72", "Te 3.32 0.05 1.72", "Te -1.77 2.99 1.73", "Te -3.47 0.04 1.73", "Te -1.78 -2.91 1.72", "Te 1.63 3.00 1.72", "Te -0.07 0.04 -1.99"], "next_states_found": [{"higher_by_eV": {"HSE06": 0.07}, "net_spin_μB": 2, "structure": "One Co lies 0.25 Å inwards from a site of Te, with 3 Mo at 2.56 (×2) and 2.58 Å."}, {"higher_by_eV": {"HSE06": 0.4}, "net_spin_μB": 4, "structure": "One Co lies 0.20 Å inwards and 0.31 Å sideways from a site of Te, with 3 Mo at 2.58 (×2) and 2.75 Å and 2 Te at 3.15 Å."}]}, {"charge": 0, "method": "HSE06", "net_spin_μB": 1, "structure": "One Co lies 0.21 Å inwards from a site of Te, with 3 Mo at 2.55 and 2.63 (×2) Å.", "largest_moments_μB": ["Co 2.17", "Mo -0.58", "Mo -0.58", "Mo -0.21", "Mo 0.16", "Mo 0.07", "Mo 0.07"], "Bader_charges_e": ["Co +0.17"], "one_electron_levels_in_the_gap_eV": {"HSE06": ["1.32 (×2): up, empty, 62% on Mo, 28% on Te, 10% on Co", "0.04: down, filled, 67% on Mo, 26% on Te, 6% on Co", "1.41: down, empty, 58% on Mo, 25% on Co, 16% on Te"], "r²SCAN+rVV10 with spin–orbit coupling": ["0.68: empty", "0.92: empty"]}, "nearest_atoms": ["Co 0.00 0.00 1.52", "Mo 1.70 0.98 -0.10", "Mo 0.03 -2.05 -0.13", "Mo -1.76 1.05 -0.13", "Te -0.02 -0.01 -1.89", "Te 1.69 2.96 1.74", "Te 3.41 -0.02 1.74", "Te -1.71 -2.98 1.74", "Te -3.43 0.01 1.74", "Te -1.72 2.98 1.75", "Te 1.72 -2.98 1.75"], "next_states_found": [{"higher_by_eV": {"HSE06": 0.05}, "net_spin_μB": 3, "structure": "One Co lies 0.13 Å inwards and 0.23 Å sideways from a site of Te, with 3 Mo at 2.60 (×2) and 2.70 Å."}, {"higher_by_eV": {"HSE06": 0.45}, "net_spin_μB": 5, "structure": "One Co lies 0.27 Å inwards from a site of Te, with 3 Mo at 2.58 Å."}]}, {"charge": -1, "method": "HSE06", "net_spin_μB": 4, "structure": "One Co lies 0.41 Å inwards from a site of Te, with 3 Mo at 2.56 Å and 1 Te at 3.14 Å.", "largest_moments_μB": ["Co 2.30", "Mo 0.58", "Mo 0.58", "Mo 0.57", "Mo -0.09", "Mo -0.09", "Mo -0.09"], "Bader_charges_e": ["Co +0.10"], "one_electron_levels_in_the_gap_eV": {"HSE06": ["0.36 (×2): up, filled, 61% on Mo, 28% on Te, 11% on Co", "1.57: down, empty, 57% on Mo, 28% on Te, 15% on Co"], "r²SCAN+rVV10 with spin–orbit coupling": ["0.25: filled", "0.46: filled"]}, "charge_correction_eV": 0.64, "nearest_atoms": ["Co 0.00 0.00 1.32", "Mo 0.00 -2.10 -0.13", "Mo 1.83 1.07 -0.13", "Mo -1.83 1.07 -0.13", "Te 0.00 0.01 -1.82", "Te -1.72 3.00 1.75", "Te 3.44 0.01 1.75", "Te -3.45 0.01 1.75", "Te 1.72 -2.97 1.74", "Te 1.72 3.00 1.75", "Te -1.72 -2.97 1.74"], "next_states_found": [{"higher_by_eV": {"HSE06": 0.13}, "net_spin_μB": 2, "structure": "One Co lies 0.32 Å inwards and 0.07 Å sideways from a site of Te, with 3 Mo at 2.55 (×2) and 2.65 Å. Its moments are opposed (a broken-symmetry state), so this isn't a true gap between multiplets."}, {"higher_by_eV": {"HSE06": 0.18}, "net_spin_μB": 2, "structure": "One Co lies 0.50 Å inwards and 0.43 Å sideways from a site of Te, with 3 Mo at 2.46 (×2) and 2.65 Å and 3 Te at 3.08 (×2) and 3.11 Å."}]}], "lowest_neutral_shapes_of_the_search": [{"method": "r²SCAN+rVV10, roughly, in the small cell", "above_the_lowest_eV": 0.0, "net_spin_μB": 1, "structure": "One Co lies 0.59 Å inwards and 0.90 Å sideways from a site of Te, with 4 Mo at 2.32 (×2), 2.99 and 3.31 Å and 3 Te at 2.79 (×2) and 3.15 Å."}, {"method": "r²SCAN+rVV10, roughly, in the small cell", "above_the_lowest_eV": 0.1, "net_spin_μB": 3, "structure": "One Co lies 0.52 Å inwards and 0.29 Å sideways from a site of Te, with 3 Mo at 2.45 (×2) and 2.59 Å and 1 Te at 3.05 Å."}, {"method": "r²SCAN+rVV10, roughly, in the small cell", "above_the_lowest_eV": 0.6, "net_spin_μB": 5, "structure": "One Co lies 0.60 Å inwards and 0.06 Å sideways from a site of Te, with 3 Mo at 2.46 (×2) and 2.48 Å and 1 Te at 2.95 Å."}, {"method": "r²SCAN+rVV10, roughly, in the small cell", "above_the_lowest_eV": 1.96, "net_spin_μB": 3, "structure": "One Mo lies 0.70 Å along the normal and 1.26 Å sideways from a site of Mo, with 1 Co at 2.58 Å, 5 Te at 2.72 (×2), 2.74, 2.83 and 2.95 Å and 3 Mo at 2.75, 3.06 and 3.57 Å. From it, that site's other neighbours are 1 Te at 4.44 Å. One Co lies 0.56 Å inwards and 1.27 Å sideways from a site of Te, with 4 Mo at 2.37 (×2), 2.58 and 3.06 Å and 3 Te at 2.59, 2.68 and 3.14 Å. Those two sites are 2.72 Å apart."}], "run_times": ["r²SCAN+rVV10 single point in our DFT code (36 atoms): 14 s on 4 vCPUs (AMD EPYC).", "r²SCAN+rVV10 rough relaxations of the search, up to eight in turn, in our DFT code, 21 runs (36 atoms): 197 to 5,132 s each on 4 vCPUs (AMD EPYC, Intel Xeon).", "relaxations with a learned potential, and not DFT (36 atoms): 7 s on one shared H100.", "relaxations with the learned potential PET-MAD, and not DFT (36 atoms): 46 s on 16 vCPUs (Intel Xeon).", "r²SCAN+rVV10 single point in our DFT code, 6 runs (108 atoms): 46 to 497 s each on 16 vCPUs (AMD EPYC, Intel Xeon).", "r²SCAN+rVV10 relaxation in our DFT code, 24 runs (108 atoms): 282 to 2,827 s each on 16 vCPUs (AMD EPYC, AMD EPYC 9755, Intel Xeon).", "HSE06 single point in our DFT code (108 atoms): 14 s on one H100.", "HSE06 relaxation in our DFT code, 8 runs (108 atoms): 735 to 2,609 s each on 16 vCPUs (AMD EPYC, AMD EPYC 9755, Intel Xeon, Intel Xeon Platinum 8488C).", "HSE06 relaxation in our DFT code, 15 runs (108 atoms): 30 to 62 s each on one H100.", "HSE06 search for a lower electronic state in our DFT code, 5 runs (108 atoms): 116 to 201 s each on one H100.", "r²SCAN+rVV10 search for a lower electronic state in our DFT code, 7 runs (108 atoms): 498 to 4,402 s each on 16 vCPUs (AMD EPYC, Intel Xeon).", "screened hybrid single point in our DFT code (108 atoms): 43 s on one H200.", "screened hybrid single point with a search for a lower electronic state in our DFT code, 4 runs (108 atoms): 228 to 279 s each on one H100.", "rev-vdW-DF2 single point in our DFT code (108 atoms): 26 s on 16 vCPUs (AMD EPYC).", "rev-vdW-DF2 relaxation with a search for a lower electronic state in our DFT code, 4 runs (108 atoms): 259 to 398 s each on 16 vCPUs (AMD EPYC, Intel Xeon).", "r²SCAN+rVV10 spin–orbit single point in our DFT code (108 atoms): 17 s on one H100.", "r²SCAN+rVV10 spin–orbit single point with a search for a lower electronic state in our DFT code, 4 runs (108 atoms): 67 to 168 s each on one H100.", "r²SCAN+rVV10 single point in our DFT code (243 atoms): 19 s on one H200.", "r²SCAN+rVV10 relaxation in our DFT code, 4 runs (243 atoms): 53 to 71 s each on one H100.", "r²SCAN+rVV10 search for a lower electronic state in our DFT code, in which at least one calculation stopped for want of memory (108 atoms): 720 s on 16 vCPUs (Intel Xeon).", "r²SCAN+rVV10 search for a lower electronic state in our DFT code (108 atoms): 59 s on one H100."]}